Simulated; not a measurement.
{"fragment": "cyclo[CCHCH(O)CHCHCH]", "formula": "C6H5O", "face": "Ir(211)", "about": "Part of a network of reactions for the thermal atomic layer deposition of Ir on itself. The slab was cut from the crystal at rev-vdW-DF2's lattice (a = 3.859 Å), and is 8.5 Å thick, with its lowest 50% of atoms held. It has (111) terraces three atoms wide, between (100) steps. In rev-vdW-DF2's tests of this slab with Cl, CO and an adatom, a finer k-mesh than the energies' moved an energy of adsorption by up to 0.008 eV (0.4%), a wider cell (where the site was the same) by 0.009 eV (0.5%), and more held layers by 0.02 eV (1.2%), where the percentages are of those energies' mean size.", "method": "Plane-wave PAW DFT. rev-vdW-DF2 made the structures and vibrations, from starts that learned potentials proposed, and r²SCAN+rVV10, optB88-vdW and RPBE are single points on those structures. optB88-vdW is close kin to rev-vdW-DF2, so their agreement shows little, and RPBE has no dispersion, so it binds large fragments too weakly. A star marks what is adsorbed. Each fragment is alone in its cell on a clean face, where a film that grows is crowded and rough. Energies are electronic, with no zero-point energy unless they say so. The slab is Ir72, with its lowest 36 atoms held, in a cell of 1.09 nm² by 25 Å, with a dipole correction. Its k-mesh is 2×2 shifted for structures and 3×3 shifted for energies, which are extrapolated from a Gaussian smearing of 0.2 eV. Each energy had a search for lower electronic states. rev-vdW-DF2's also tested for a magnet, and the other methods have spin only where it found one. Free molecules and solids were relaxed in rev-vdW-DF2 too, in cells and meshes of their own, and each method has one cutoff for them and the slab. Atoms count as bonded within 1.22 times the sum of their covalent radii plus 0.1 Å, and hollows of different stacking aren't told apart. Wavenumbers are with the slab held still, so by the reduced mass the stretch of a bond to one of its atoms is too low, by up to about half where that atom is much the lighter.", "search": "The learned potential PET-MAD relaxed 112 starts, which were made by docking it at random sites. It then tried 96 changes to the lowest. Another learned potential relaxed 144 more starts. DFT relaxed 5 of the proposed structures.", "known_errors": ["Against 9 binding energies of H, O and small molecules on Ru, Rh and Ir, derived from measurements, the mean absolute error was 0.33 eV (29% of the mean size) in rev-vdW-DF2, 0.49 (43%) in r²SCAN+rVV10, 0.33 (29%) in optB88-vdW and 0.29 (25%) in RPBE. In rev-vdW-DF2, all of them were too strong. RPBE's error is mostly that of NH₃ and two alkanes, which it binds too weakly or not at all. In rev-vdW-DF2, 7 differences between them of over 0.2 eV (0.61 on average) were 25% off, and 100% had the right sign. So rev-vdW-DF2 missed our pass mark (0.2 eV and 25%, with differences under 50% off and 85% right in sign). Trends between faces are barely tested. No measured case had a halogen, a precursor or a large ligand, or was on Mo or a compound.", "A random 75 early fragments were searched again, about three times as hard and from another seed. In rev-vdW-DF2 that found a state over 0.1 eV lower (3% of a mean formation energy) in 6 of them, by at most 0.8 eV. The larger ones among them had had about 50 to 65 starts on PET-MAD, where later ones have 112."], "first_starts_that_became_something_else_on_PET-MAD": {"cyclo[C(O)CHCCHCHCH]* + H*": 17, "[C]1[CH][CH][CH]2[O][CH]2[CH]1*": 4, "CHCHCHCCHCHO*": 4, "cyclo[CCCH(O)CHCHCH]* + H*": 3, "others": 6}, "formation_energy_eV": {"reaction": "H2O(g) + 6 CH4(g) → cyclo[CCHCH(O)CHCHCH]* + 10.5 H2(g)", "rev-vdW-DF2": 5.6, "r²SCAN+rVV10": 6.21, "optB88-vdW": 5.68, "RPBE": 8.1, "range": "2.50 eV, 39% of their mean size (0.61 eV without RPBE)", "signs": "agree"}, "in_rev-vdW-DF2": {"bonded": "O to 1 Ir; C to 1 Ir (×4); C to 2 Ir", "bonds_to_the_slab_Å": {"O1–Ir(s)": [1.96], "C4–Ir(s)": [2.11], "C6–Ir(s)": [2.14, 2.16], "C7–Ir(s)": [2.12], "C9–Ir(s)": [2.44], "C11–Ir(s)": [2.25]}, "own_bonds_Å": {"O1–C2": 1.43, "C2–C4": 1.54, "C4–C6": 1.45, "C6–C7": 1.49, "C7–C9": 1.46, "C2–C11": 1.52, "C9–C11": 1.41}, "bader_charge_e": -0.64, "bader_charges_e": {"O1": -0.89, "C2": 0.51, "C4": -0.11, "C6": -0.23, "C7": -0.09, "C9": -0.06, "C11": -0.08}, "work_function_eV": {"clean": 5.53, "with_it": 4.97}, "d_band_centre_of_the_bonded_atoms_when_clean_eV": -2.05, "largest_move_of_a_slab_atom_Å": 0.2, "wavenumbers_cm-1": "115 150 187 286 342 381 442 473 480 507 551 614 666 778 814 827 842 868 893 924 951 976 1038 1117 1172 1218 1248 1285 1296 1337 1416 2864 3016 3026 3036 3051", "poses_and_their_eV_above_it_on_the_structures_mesh": [["O to 1 Ir; C to 1 Ir (×4); C to 2 Ir", 0.0], ["O to 1 Ir; C to 1 Ir (×4); C to 2 Ir", 0.08], ["O to 1 Ir; C to 1 Ir (×4); C to 2 Ir", 0.34], ["O to 2 Ir; C to 1 Ir (×4); C to 2 Ir", 0.36]], "structure_Å": "O1 0.00 0.00 2.01; C2 0.37 -1.33 2.39; H3 0.21 -1.38 3.49; C4 1.86 -1.56 2.05; H5 2.55 -0.87 2.54; C6 2.33 -2.82 1.50; C7 1.35 -3.94 1.37; H8 1.65 -4.92 1.77; C9 -0.08 -3.63 1.44; H10 -0.77 -4.48 1.43; C11 -0.55 -2.33 1.72; H12 -1.60 -2.23 2.01; Ir(s) -0.22 0.35 0.09; Ir(s) 1.96 -1.35 -0.04; Ir(s) 3.95 -3.18 0.15; Ir(s) 1.55 -4.03 -0.74; Ir(s) -0.57 -2.27 -0.52"}, "run_times": ["a search for a fragment's poses with the learned potential PET-MAD (84 atoms): 545 s on 16 vCPUs (AMD EPYC).", "relaxations with a learned potential, and not DFT (84 atoms): 24 s on one shared H100.", "rev-vdW-DF2 relaxation of a slab, 6 runs (72 to 84 atoms): 37 to 280 s each on 16 vCPUs (AMD EPYC, Intel Xeon).", "rev-vdW-DF2 single point on a slab, with a search for lower electronic states, 3 runs (72 to 84 atoms): 23 to 446 s each on 16 vCPUs (AMD EPYC, Intel Xeon).", "r²SCAN+rVV10 single point on a slab, with a search for lower electronic states, 2 runs (72 to 84 atoms): 120 to 235 s each on 16 vCPUs (AMD EPYC).", "optB88-vdW single point on a slab, with a search for lower electronic states, 2 runs (72 to 84 atoms): 48 to 79 s each on 16 vCPUs (AMD EPYC, Intel Xeon).", "RPBE single point on a slab, with a search for lower electronic states, 2 runs (72 to 84 atoms): 37 to 55 s each on 16 vCPUs (AMD EPYC).", "rev-vdW-DF2 force constants of an adsorbate by finite differences in the DFT code, 2 runs (84 atoms): 537 to 946 s each on 16 vCPUs (AMD EPYC, Intel Xeon)."]}